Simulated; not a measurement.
{"material": "amorphous Ta₀.₉Zr₀.₁O₁.₄₉N₀.₆₄ on GaN", "family": "amorphous insulators on GaN and silicon carbide", "design": {"channel": "GaN", "host": "Ta", "guest": "Zr", "share": 0.1, "nitrogen": 0.3}, "what": "one periodic stack of amorphous Ta₀.₉Zr₀.₁O₁.₄₉N₀.₆₄ and GaN(0001), with two interfaces", "formula": "Ga120Ta29Zr3H18N143O53", "method": "Quenched from the melt with the learned potential PET-MAD, and partly relaxed in r²SCAN with the channel's inner planes held. The barriers use this stack's line-up, HSE06 edges for the channel, and dielectric-dependent PBE0 edges for the vibrating glass. The channel is two mirrored halves, whose backs are capped with hydrogen and face each other across a gap.", "check_against_measurements": {"summary": "Barriers for holes were compared with 18 photoemission values from three groups, mostly of simple oxides on GaN. A change of insulator within one group's values was 0.63 eV off, against 1.03 eV for predicting no change, but among the metal oxides alone it was hardly better than predicting no change. Barriers for electrons failed the same check (1.6 eV off, no better than no change), and oxynitrides, the interface's own dipole and the other properties are unchecked.", "properties": {"barrier for holes": {"bar": "missed, with an error in a change of 0.63 eV, where 0.5 was allowed and predicting no change gives 1.03", "least_change_taken_as_resolved": "0.65 eV"}}, "failed": {"barrier for electrons": "an error in a change of 1.63 eV, against a bar of 0.50 and 1.60 for predicting no change"}}, "known_limit": "Against 12 measured cases on GaN and SiC, ten of this method's conduction edges were within about 0.8 eV, as often high as low. MgO's was about 3 eV too low, and that of an oxide of Al and Ti 1.5 eV too high. So a change in the barrier for electrons between insulators was no better than predicting none.", "caveats": ["By our own rule, a cell is partly crystallised if its cations' strongest Bragg peak is over half a perfect crystal's. Glassy ones have 0.15 to 0.4 of it, and some lie between.", "The hybrid's gaps of these glasses can miss those of real films by about 2 eV either way. Silica's is 9.9 eV against a measured 8.9 (Afanas'ev and Stesmans, 2000), and MgO's barriers on GaN are 2.3 eV for holes and 0.1 for electrons, against a measured 1.2 and 2.8 (Supardan and colleagues, 2019)."], "against_photoemission": "This very pair wasn't compared. In the check's Ta₂O₅ on GaN, the insulator's conduction edge over the channel's valence edge is 0.78 eV above one group's measured value, and the barrier for holes is 0.44 eV above one group's measured value. Nitrogen moves the valence edge, and this design may miss by another amount.", "quench_ps": 13.8, "partly_crystallised": false, "strongest_bragg_peak_of_the_cations": 0.246, "barriers_ev": {"electrons": 0.867, "holes": -0.193}, "r2scan_gap_at_one_k_point_ev": 1.944, "largest_force_left_ev_angstrom": 0.117, "structure_from_learned_potential": {"lattice_angstrom": [[9.567, 5.524, 0.0], [-9.567, 5.524, 0.0], [0.0, 0.0, 46.095]], "sites_fractional": [["Ga", 0.0039, 0.5053, 0.6108], ["Ga", 0.1658, 0.8344, 0.6088], ["Ga", 0.0037, 0.0031, 0.6055], ["Ga", 0.172, 0.3339, 0.6083], ["Ga", 0.337, 0.6719, 0.6082], ["Ga", 0.3401, 0.1662, 0.6083], ["Ga", 0.5034, 0.5004, 0.6112], ["Ga", 0.6717, 0.8372, 0.6076], ["Ga", 0.5068, 0.0057, 0.6062], ["Ga", 0.6697, 0.3378, 0.6108], ["Ga", 0.8343, 0.6659, 0.6053], ["Ga", 0.8402, 0.174, 0.6088], ["N", 0.1694, 0.6691, 0.5953], ["N", 0.3345, 0.9973, 0.5945], ["N", 0.1743, 0.1688, 0.5937], ["N", 0.3387, 0.5042, 0.5962], ["N", 0.5041, 0.8362, 0.5939], ["N", 0.5051, 0.3371, 0.5948], ["N", 0.6659, 0.6674, 0.5949], ["N", 0.8349, 0.0051, 0.5942], ["N", 0.674, 0.1748, 0.5947], ["N", 0.8361, 0.4992, 0.5942], ["N", 0.0001, 0.8344, 0.5936], ["N", 0.0081, 0.3405, 0.5952], ["Ga", 0.1664, 0.6664, 0.5528], ["Ga", 0.3329, 0.9995, 0.5522], ["Ga", 0.1684, 0.1676, 0.5519], ["Ga", 0.3346, 0.5005, 0.553], ["Ga", 0.5004, 0.8335, 0.5519], ["Ga", 0.5014, 0.3344, 0.5528], ["Ga", 0.6655, 0.6661, 0.5524], ["Ga", 0.833, 0.001, 0.552], ["Ga", 0.6685, 0.169, 0.5524], ["Ga", 0.8335, 0.4985, 0.5524], ["Ga", 0.0003, 0.8334, 0.5516], ["Ga", 0.0013, 0.3349, 0.5528], ["N", 0.0, 0.5, 0.5385], ["N", 0.1667, 0.8333, 0.5385], ["N", 0.0, 0.0, 0.5385], ["N", 0.1667, 0.3333, 0.5385], ["N", 0.3333, 0.6667, 0.5385], ["N", 0.3333, 0.1667, 0.5385], ["N", 0.5, 0.5, 0.5385], ["N", 0.6667, 0.8333, 0.5385], ["N", 0.5, 0.0, 0.5385], ["N", 0.6667, 0.3333, 0.5385], ["N", 0.8333, 0.6667, 0.5385], ["N", 0.8333, 0.1667, 0.5385], ["Ga", 0.0, 0.5, 0.496], ["Ga", 0.1667, 0.8333, 0.496], ["Ga", 0.0, 0.0, 0.496], ["Ga", 0.1667, 0.3333, 0.496], ["Ga", 0.3333, 0.6667, 0.496], ["Ga", 0.3333, 0.1667, 0.496], ["Ga", 0.5, 0.5, 0.496], ["Ga", 0.6667, 0.8333, 0.496], ["Ga", 0.5, 0.0, 0.496], ["Ga", 0.6667, 0.3333, 0.496], ["Ga", 0.8333, 0.6667, 0.496], ["Ga", 0.8333, 0.1667, 0.496], ["N", 0.1667, 0.6667, 0.4821], ["N", 0.3333, 1.0, 0.4821], ["N", 0.1667, 0.1667, 0.4821], ["N", 0.3333, 0.5, 0.4821], ["N", 0.5, 0.8333, 0.4821], ["N", 0.5, 0.3333, 0.4821], ["N", 0.6667, 0.6667, 0.4821], ["N", 0.8333, 1.0, 0.4821], ["N", 0.6667, 0.1667, 0.4821], ["N", 0.8333, 0.5, 0.4821], ["N", 0.0, 0.8333, 0.4821], ["N", 1.0, 0.3333, 0.4821], ["Ga", 0.1667, 0.6667, 0.4397], ["Ga", 0.3333, 1.0, 0.4397], ["Ga", 0.1667, 0.1667, 0.4397], ["Ga", 0.3333, 0.5, 0.4397], ["Ga", 0.5, 0.8333, 0.4397], ["Ga", 0.5, 0.3333, 0.4397], ["Ga", 0.6667, 0.6667, 0.4397], ["Ga", 0.8333, 1.0, 0.4397], ["Ga", 0.6667, 0.1667, 0.4397], ["Ga", 0.8333, 0.5, 0.4397], ["Ga", 0.0, 0.8333, 0.4397], ["Ga", 1.0, 0.3333, 0.4397], ["N", 0.0, 0.5, 0.4258], ["N", 0.1667, 0.8333, 0.4258], ["N", 0.0, 0.0, 0.4258], ["N", 0.1667, 0.3333, 0.4258], ["N", 0.3333, 0.6667, 0.4258], ["N", 0.3333, 0.1667, 0.4258], ["N", 0.5, 0.5, 0.4258], ["N", 0.6667, 0.8333, 0.4258], ["N", 0.5, 0.0, 0.4258], ["N", 0.6667, 0.3333, 0.4258], ["N", 0.8333, 0.6667, 0.4258], ["N", 0.8333, 0.1667, 0.4258], ["Ga", 0.0, 0.5, 0.3833], ["Ga", 0.1667, 0.8333, 0.3833], ["Ga", 0.0, 0.0, 0.3833], ["Ga", 0.1667, 0.3333, 0.3833], ["Ga", 0.3333, 0.6667, 0.3833], ["Ga", 0.3333, 0.1667, 0.3833], ["Ga", 0.5, 0.5, 0.3833], ["Ga", 0.6667, 0.8333, 0.3833], ["Ga", 0.5, 0.0, 0.3833], ["Ga", 0.6667, 0.3333, 0.3833], ["Ga", 0.8333, 0.6667, 0.3833], ["Ga", 0.8333, 0.1667, 0.3833], ["N", 0.1667, 0.6667, 0.3694], ["N", 0.3333, 1.0, 0.3694], ["N", 0.1667, 0.1667, 0.3694], ["N", 0.3333, 0.5, 0.3694], ["N", 0.5, 0.8333, 0.3694], ["N", 0.5, 0.3333, 0.3694], ["N", 0.6667, 0.6667, 0.3694], ["N", 0.8333, 1.0, 0.3694], ["N", 0.6667, 0.1667, 0.3694], ["N", 0.8333, 0.5, 0.3694], ["N", 0.0, 0.8333, 0.3694], ["N", 1.0, 0.3333, 0.3694], ["H", 0.3333, 1.0, 0.3473], ["H", 0.1667, 0.1667, 0.3473], ["H", 0.3333, 0.5, 0.3473], ["H", 0.5, 0.8333, 0.3473], ["H", 0.6667, 0.6667, 0.3473], ["H", 0.6667, 0.1667, 0.3473], ["H", 0.8333, 0.5, 0.3473], ["H", 0.0, 0.8333, 0.3473], ["H", 1.0, 0.3333, 0.3473], ["Ga", 0.0015, 0.4967, 0.9983], ["Ga", 0.1674, 0.8341, 0.9995], ["Ga", 0.998, 0.9986, 0.0016], ["Ga", 0.1675, 0.3366, 0.0014], ["Ga", 0.3349, 0.6667, 0.0009], ["Ga", 0.334, 0.165, 0.0007], ["Ga", 0.4995, 0.4992, 0.997], ["Ga", 0.6652, 0.8334, 0.9996], ["Ga", 0.4976, 0.9985, 0.0025], ["Ga", 0.6662, 0.3323, 0.0024], ["Ga", 0.8345, 0.6667, 0.0001], ["Ga", 0.8337, 0.1649, 0.002], ["N", 0.1652, 0.6648, 0.0126], ["N", 0.3315, 0.9982, 0.0152], ["N", 0.1667, 0.1677, 0.0133], ["N", 0.3378, 0.5013, 0.0139], ["N", 0.501, 0.8335, 0.0147], ["N", 0.4999, 0.3354, 0.0133], ["N", 0.6657, 0.6654, 0.0122], ["N", 0.8306, 0.9968, 0.0152], ["N", 0.6654, 0.1661, 0.0151], ["N", 0.836, 0.4996, 0.0137], ["N", 0.0003, 0.832, 0.0138], ["N", 0.999, 0.3333, 0.0146], ["Ga", 0.1661, 0.6663, 0.0557], ["Ga", 0.3328, 0.9995, 0.0569], ["Ga", 0.1667, 0.1669, 0.0563], ["Ga", 0.3349, 0.5005, 0.0562], ["Ga", 0.5006, 0.8334, 0.0567], ["Ga", 0.4997, 0.3343, 0.0561], ["Ga", 0.666, 0.6662, 0.0555], ["Ga", 0.8325, 0.9991, 0.0569], ["Ga", 0.6666, 0.1666, 0.0571], ["Ga", 0.8346, 0.5003, 0.0562], ["Ga", 0.0002, 0.8329, 0.0563], ["Ga", 0.9998, 0.3339, 0.0566], ["N", 0.0, 0.5, 0.0702], ["N", 0.1667, 0.8333, 0.0702], ["N", 0.0, 0.0, 0.0702], ["N", 0.1667, 0.3333, 0.0702], ["N", 0.3333, 0.6667, 0.0702], ["N", 0.3333, 0.1667, 0.0702], ["N", 0.5, 0.5, 0.0702], ["N", 0.6667, 0.8333, 0.0702], ["N", 0.5, 0.0, 0.0702], ["N", 0.6667, 0.3333, 0.0702], ["N", 0.8333, 0.6667, 0.0702], ["N", 0.8333, 0.1667, 0.0702], ["Ga", 0.0, 0.5, 0.1127], ["Ga", 0.1667, 0.8333, 0.1127], ["Ga", 0.0, 0.0, 0.1127], ["Ga", 0.1667, 0.3333, 0.1127], ["Ga", 0.3333, 0.6667, 0.1127], ["Ga", 0.3333, 0.1667, 0.1127], ["Ga", 0.5, 0.5, 0.1127], ["Ga", 0.6667, 0.8333, 0.1127], ["Ga", 0.5, 0.0, 0.1127], ["Ga", 0.6667, 0.3333, 0.1127], ["Ga", 0.8333, 0.6667, 0.1127], ["Ga", 0.8333, 0.1667, 0.1127], ["N", 0.1667, 0.6667, 0.1266], ["N", 0.3333, 1.0, 0.1266], ["N", 0.1667, 0.1667, 0.1266], ["N", 0.3333, 0.5, 0.1266], ["N", 0.5, 0.8333, 0.1266], ["N", 0.5, 0.3333, 0.1266], ["N", 0.6667, 0.6667, 0.1266], ["N", 0.8333, 1.0, 0.1266], ["N", 0.6667, 0.1667, 0.1266], ["N", 0.8333, 0.5, 0.1266], ["N", 0.0, 0.8333, 0.1266], ["N", 1.0, 0.3333, 0.1266], ["Ga", 0.1667, 0.6667, 0.169], ["Ga", 0.3333, 1.0, 0.169], ["Ga", 0.1667, 0.1667, 0.169], ["Ga", 0.3333, 0.5, 0.169], ["Ga", 0.5, 0.8333, 0.169], ["Ga", 0.5, 0.3333, 0.169], ["Ga", 0.6667, 0.6667, 0.169], ["Ga", 0.8333, 1.0, 0.169], ["Ga", 0.6667, 0.1667, 0.169], ["Ga", 0.8333, 0.5, 0.169], ["Ga", 0.0, 0.8333, 0.169], ["Ga", 1.0, 0.3333, 0.169], ["N", 0.0, 0.5, 0.1829], ["N", 0.1667, 0.8333, 0.1829], ["N", 0.0, 0.0, 0.1829], ["N", 0.1667, 0.3333, 0.1829], ["N", 0.3333, 0.6667, 0.1829], ["N", 0.3333, 0.1667, 0.1829], ["N", 0.5, 0.5, 0.1829], ["N", 0.6667, 0.8333, 0.1829], ["N", 0.5, 0.0, 0.1829], ["N", 0.6667, 0.3333, 0.1829], ["N", 0.8333, 0.6667, 0.1829], ["N", 0.8333, 0.1667, 0.1829], ["Ga", 0.0, 0.5, 0.2254], ["Ga", 0.1667, 0.8333, 0.2254], ["Ga", 0.0, 0.0, 0.2254], ["Ga", 0.1667, 0.3333, 0.2254], ["Ga", 0.3333, 0.6667, 0.2254], ["Ga", 0.3333, 0.1667, 0.2254], ["Ga", 0.5, 0.5, 0.2254], ["Ga", 0.6667, 0.8333, 0.2254], ["Ga", 0.5, 0.0, 0.2254], ["Ga", 0.6667, 0.3333, 0.2254], ["Ga", 0.8333, 0.6667, 0.2254], ["Ga", 0.8333, 0.1667, 0.2254], ["N", 0.1667, 0.6667, 0.2393], ["N", 0.3333, 1.0, 0.2393], ["N", 0.1667, 0.1667, 0.2393], ["N", 0.3333, 0.5, 0.2393], ["N", 0.5, 0.8333, 0.2393], ["N", 0.5, 0.3333, 0.2393], ["N", 0.6667, 0.6667, 0.2393], ["N", 0.8333, 1.0, 0.2393], ["N", 0.6667, 0.1667, 0.2393], ["N", 0.8333, 0.5, 0.2393], ["N", 0.0, 0.8333, 0.2393], ["N", 1.0, 0.3333, 0.2393], ["H", 0.3333, 1.0, 0.2614], ["H", 0.1667, 0.1667, 0.2614], ["H", 0.3333, 0.5, 0.2614], ["H", 0.5, 0.8333, 0.2614], ["H", 0.6667, 0.6667, 0.2614], ["H", 0.6667, 0.1667, 0.2614], ["H", 0.8333, 0.5, 0.2614], ["H", 0.0, 0.8333, 0.2614], ["H", 1.0, 0.3333, 0.2614], ["N", 0.5875, 0.1792, 0.8589], ["Ta", 0.0039, 0.1489, 0.6714], ["N", 0.3467, 0.8661, 0.7587], ["Ta", 0.304, 0.0064, 0.9355], ["O", 0.6863, 0.1947, 0.6952], ["N", 0.7879, 0.8912, 0.7429], ["O", 0.3329, 0.4121, 0.7086], ["Ta", 0.7514, 0.8258, 0.7055], ["N", 0.4414, 0.2458, 0.7019], ["O", 0.6592, 0.8424, 0.9582], ["N", 0.9822, 0.5155, 0.6514], ["O", 0.2804, 0.5741, 0.7354], ["N", 0.6397, 0.589, 0.7149], ["O", 0.6583, 0.8394, 0.6481], ["Ta", 0.3395, 0.2959, 0.6706], ["N", 0.8748, 0.9241, 0.9029], ["O", 0.773, 0.2838, 0.9116], ["O", 0.755, 0.1089, 0.7658], ["Ta", 0.0438, 0.0654, 0.8906], ["O", 0.1596, 0.1639, 0.693], ["O", 0.1616, 0.5417, 0.9036], ["O", 0.5594, 0.4605, 0.8112], ["N", 0.5294, 0.7678, 0.7049], ["Ta", 0.1885, 0.0688, 0.8268], ["O", 0.1706, 0.4676, 0.8491], ["O", 0.9221, 0.7431, 0.7567], ["Ta", 0.83, 0.4913, 0.941], ["O", 0.6528, 0.9911, 0.9174], ["O", 0.1395, 0.7124, 0.7041], ["Zr", 0.3159, 0.6422, 0.8711], ["O", 0.1104, 0.9131, 0.7953], ["N", 0.353, 0.0435, 0.8162], ["O", 0.4421, 0.6264, 0.8385], ["O", 0.3597, 0.8685, 0.9164], ["N", 0.8829, 0.7544, 0.6951], ["O", 0.3648, 0.695, 0.9618], ["O", 0.4246, 0.9476, 0.6926], ["Zr", 0.9709, 0.9491, 0.7708], ["Ta", 0.4699, 0.573, 0.7352], ["O", 0.5291, 0.4084, 0.8907], ["O", 0.6831, 0.3296, 0.961], ["O", 0.1867, 0.0402, 0.9114], ["O", 0.5025, 0.1615, 0.9172], ["Ta", 0.5125, 0.1499, 0.6775], ["O", 0.3767, 0.8379, 0.8563], ["O", 0.3592, 0.7096, 0.6486], ["O", 0.9902, 0.1825, 0.918], ["N", 0.8428, 0.5006, 0.6993], ["Ta", 0.1109, 0.3028, 0.8286], ["Ta", 0.5744, 0.3458, 0.7813], ["N", 0.1339, 0.2409, 0.7474], ["Ta", 0.5124, 0.848, 0.6673], ["Ta", 0.4769, 0.8091, 0.9326], ["O", 0.1199, 0.8158, 0.6476], ["Ta", 0.4471, 0.5455, 0.8038], ["N", 0.2698, 0.3641, 0.9099], ["O", 0.3417, 0.1498, 0.9615], ["N", 0.5059, 0.4752, 0.6535], ["O", 0.661, 0.2539, 0.8016], ["Ta", 0.8508, 0.3549, 0.6751], ["O", 0.9487, 0.2976, 0.8083], ["O", 0.9882, 0.4901, 0.9563], ["Ta", 0.4571, 0.4905, 0.9166], ["O", 0.4984, 0.4935, 0.956], ["O", 0.181, 0.0274, 0.7443], ["O", 0.9793, 0.3959, 0.7525], ["O", 0.809, 0.6368, 0.6453], ["N", 0.7443, 0.4274, 0.7589], ["N", 0.8142, 0.1475, 0.9615], ["O", 0.0788, 0.1213, 0.8023], ["O", 0.5813, 0.9588, 0.8097], ["O", 0.4962, 0.0041, 0.9616], ["Ta", 0.6743, 0.9, 0.7793], ["N", 0.4258, 0.1804, 0.7627], ["O", 0.9956, 0.0239, 0.6443], ["O", 0.1856, 0.3086, 0.6482], ["O", 0.2572, 0.4274, 0.7987], ["N", 0.6748, 0.3388, 0.6535], ["Ta", 0.4861, 0.0099, 0.8363], ["N", 0.3728, 0.1683, 0.6485], ["Ta", 0.2908, 0.9875, 0.7732], ["Zr", 0.3293, 0.7786, 0.722], ["O", 0.8303, 0.637, 0.9601], ["O", 0.96, 0.9825, 0.9626], ["O", 0.7854, 0.5038, 0.9029], ["O", 0.8808, 0.2123, 0.6487], ["O", 0.5402, 0.0195, 0.6459], ["Ta", 0.0072, 0.6879, 0.6758], ["N", 0.8107, 0.8974, 0.7996], ["N", 0.4466, 0.4186, 0.7587], ["O", 0.1669, 0.3884, 0.9637], ["O", 0.0202, 0.1768, 0.8601], ["N", 0.5254, 0.6905, 0.7728], ["Ta", 0.3084, 0.2357, 0.7361], ["O", 0.8424, 0.0123, 0.6902], ["N", 0.4646, 0.668, 0.9048], ["O", 0.0873, 0.9718, 0.8586], ["Ta", 0.1221, 0.3808, 0.9252], ["Ta", 0.6682, 0.1441, 0.9405], ["Ta", 0.8339, 0.9925, 0.9381], ["O", 0.1838, 0.8636, 0.96], ["Ta", 0.8077, 0.5937, 0.7335], ["O", 0.0083, 0.3197, 0.6958], ["Ta", 0.6222, 0.298, 0.8903], ["Ta", 0.8234, 0.2853, 0.7793], ["O", 0.2678, 0.2562, 0.8382], ["Ta", 0.6804, 0.5182, 0.6726], ["Ta", 0.1174, 0.383, 0.7313]]}, "structure_after_r2scan": {"lattice_angstrom": [[9.567, 5.524, 0.0], [-9.567, 5.524, 0.0], [0.0, 0.0, 46.095]], "sites_fractional": [["Ga", 0.0006, 0.5036, 0.6111], ["Ga", 0.1627, 0.8322, 0.6094], ["Ga", 0.0006, 0.001, 0.6059], ["Ga", 0.1681, 0.3312, 0.6083], ["Ga", 0.3338, 0.6696, 0.6084], ["Ga", 0.3371, 0.1642, 0.6084], ["Ga", 0.4993, 0.4971, 0.6106], ["Ga", 0.669, 0.8354, 0.6078], ["Ga", 0.5038, 0.0032, 0.6065], ["Ga", 0.6666, 0.3352, 0.6104], ["Ga", 0.8312, 0.6641, 0.6064], ["Ga", 0.837, 0.1715, 0.6087], ["N", 0.1668, 0.6676, 0.5954], ["N", 0.3317, 0.9951, 0.5947], ["N", 0.1709, 0.1666, 0.5939], ["N", 0.335, 0.5017, 0.5962], ["N", 0.5015, 0.8341, 0.5941], ["N", 0.5021, 0.3346, 0.5945], ["N", 0.6634, 0.6654, 0.5952], ["N", 0.8323, 0.003, 0.5942], ["N", 0.671, 0.1722, 0.5948], ["N", 0.833, 0.4984, 0.5944], ["N", 0.9971, 0.8322, 0.5941], ["N", 0.0049, 0.3384, 0.5953], ["Ga", 0.1661, 0.6664, 0.5529], ["Ga", 0.3325, 0.9991, 0.5524], ["Ga", 0.168, 0.1672, 0.552], ["Ga", 0.334, 0.5002, 0.553], ["Ga", 0.5, 0.8333, 0.5521], ["Ga", 0.501, 0.3339, 0.5527], ["Ga", 0.6655, 0.666, 0.5525], ["Ga", 0.8327, 0.0007, 0.5521], ["Ga", 0.668, 0.1686, 0.5525], ["Ga", 0.8332, 0.4987, 0.5526], ["Ga", 0.9999, 0.833, 0.5519], ["Ga", 0.001, 0.3348, 0.5529], ["N", 0.0, 0.5, 0.5385], ["N", 0.1667, 0.8333, 0.5385], ["N", 0.0, 0.0, 0.5385], ["N", 0.1667, 0.3333, 0.5385], ["N", 0.3333, 0.6667, 0.5385], ["N", 0.3333, 0.1667, 0.5385], ["N", 0.5, 0.5, 0.5385], ["N", 0.6667, 0.8333, 0.5385], ["N", 0.5, 0.0, 0.5385], ["N", 0.6667, 0.3333, 0.5385], ["N", 0.8333, 0.6667, 0.5385], ["N", 0.8333, 0.1667, 0.5385], ["Ga", 0.0, 0.5, 0.496], ["Ga", 0.1667, 0.8333, 0.496], ["Ga", 0.0, 0.0, 0.496], ["Ga", 0.1667, 0.3333, 0.496], ["Ga", 0.3333, 0.6667, 0.496], ["Ga", 0.3333, 0.1667, 0.496], ["Ga", 0.5, 0.5, 0.496], ["Ga", 0.6667, 0.8333, 0.496], ["Ga", 0.5, 0.0, 0.496], ["Ga", 0.6667, 0.3333, 0.496], ["Ga", 0.8333, 0.6667, 0.496], ["Ga", 0.8333, 0.1667, 0.496], ["N", 0.1667, 0.6667, 0.4821], ["N", 0.3333, 1.0, 0.4821], ["N", 0.1667, 0.1667, 0.4821], ["N", 0.3333, 0.5, 0.4821], ["N", 0.5, 0.8333, 0.4821], ["N", 0.5, 0.3333, 0.4821], ["N", 0.6667, 0.6667, 0.4821], ["N", 0.8333, 1.0, 0.4821], ["N", 0.6667, 0.1667, 0.4821], ["N", 0.8333, 0.5, 0.4821], ["N", 0.0, 0.8333, 0.4821], ["N", 1.0, 0.3333, 0.4821], ["Ga", 0.1667, 0.6667, 0.4397], ["Ga", 0.3333, 1.0, 0.4397], ["Ga", 0.1667, 0.1667, 0.4397], ["Ga", 0.3333, 0.5, 0.4397], ["Ga", 0.5, 0.8333, 0.4397], ["Ga", 0.5, 0.3333, 0.4397], ["Ga", 0.6667, 0.6667, 0.4397], ["Ga", 0.8333, 1.0, 0.4397], ["Ga", 0.6667, 0.1667, 0.4397], ["Ga", 0.8333, 0.5, 0.4397], ["Ga", 0.0, 0.8333, 0.4397], ["Ga", 1.0, 0.3333, 0.4397], ["N", 0.0, 0.5, 0.4258], ["N", 0.1667, 0.8333, 0.4258], ["N", 0.0, 0.0, 0.4258], ["N", 0.1667, 0.3333, 0.4258], ["N", 0.3333, 0.6667, 0.4258], ["N", 0.3333, 0.1667, 0.4258], ["N", 0.5, 0.5, 0.4258], ["N", 0.6667, 0.8333, 0.4258], ["N", 0.5, 0.0, 0.4258], ["N", 0.6667, 0.3333, 0.4258], ["N", 0.8333, 0.6667, 0.4258], ["N", 0.8333, 0.1667, 0.4258], ["Ga", 0.0, 0.5, 0.3833], ["Ga", 0.1667, 0.8333, 0.3833], ["Ga", 0.0, 0.0, 0.3833], ["Ga", 0.1667, 0.3333, 0.3833], ["Ga", 0.3333, 0.6667, 0.3833], ["Ga", 0.3333, 0.1667, 0.3833], ["Ga", 0.5, 0.5, 0.3833], ["Ga", 0.6667, 0.8333, 0.3833], ["Ga", 0.5, 0.0, 0.3833], ["Ga", 0.6667, 0.3333, 0.3833], ["Ga", 0.8333, 0.6667, 0.3833], ["Ga", 0.8333, 0.1667, 0.3833], ["N", 0.1667, 0.6667, 0.3694], ["N", 0.3333, 1.0, 0.3694], ["N", 0.1667, 0.1667, 0.3694], ["N", 0.3333, 0.5, 0.3694], ["N", 0.5, 0.8333, 0.3694], ["N", 0.5, 0.3333, 0.3694], ["N", 0.6667, 0.6667, 0.3694], ["N", 0.8333, 1.0, 0.3694], ["N", 0.6667, 0.1667, 0.3694], ["N", 0.8333, 0.5, 0.3694], ["N", 0.0, 0.8333, 0.3694], ["N", 1.0, 0.3333, 0.3694], ["H", 0.3333, 1.0, 0.3473], ["H", 0.1667, 0.1667, 0.3473], ["H", 0.3333, 0.5, 0.3473], ["H", 0.5, 0.8333, 0.3473], ["H", 0.6667, 0.6667, 0.3473], ["H", 0.6667, 0.1667, 0.3473], ["H", 0.8333, 0.5, 0.3473], ["H", 0.0, 0.8333, 0.3473], ["H", 1.0, 0.3333, 0.3473], ["Ga", 0.001, 0.4968, 0.9981], ["Ga", 0.1672, 0.834, 0.9996], ["Ga", 0.9966, 0.9976, 0.0016], ["Ga", 0.1666, 0.3364, 0.001], ["Ga", 0.3345, 0.6667, 0.0005], ["Ga", 0.3332, 0.1647, 0.0005], ["Ga", 0.4986, 0.4986, 0.9967], ["Ga", 0.6642, 0.8329, 0.9995], ["Ga", 0.4972, 0.9989, 0.0025], ["Ga", 0.666, 0.332, 0.0021], ["Ga", 0.8333, 0.6656, 0.9999], ["Ga", 0.833, 0.1642, 0.0015], ["N", 0.1651, 0.6647, 0.0126], ["N", 0.3311, 0.9985, 0.0153], ["N", 0.1657, 0.1673, 0.0132], ["N", 0.337, 0.5009, 0.0137], ["N", 0.5004, 0.8335, 0.0147], ["N", 0.4995, 0.335, 0.0132], ["N", 0.6647, 0.6649, 0.0122], ["N", 0.8295, 0.9963, 0.0153], ["N", 0.6654, 0.1661, 0.0151], ["N", 0.8355, 0.4993, 0.0139], ["N", 0.9995, 0.8311, 0.0138], ["N", 0.9985, 0.3332, 0.0144], ["Ga", 0.1661, 0.6662, 0.0556], ["Ga", 0.3328, 0.9996, 0.0569], ["Ga", 0.1666, 0.167, 0.0561], ["Ga", 0.3348, 0.5004, 0.056], ["Ga", 0.5006, 0.8334, 0.0566], ["Ga", 0.4998, 0.3343, 0.0559], ["Ga", 0.6659, 0.6662, 0.0554], ["Ga", 0.8322, 0.9992, 0.0568], ["Ga", 0.6666, 0.1666, 0.0569], ["Ga", 0.8345, 0.5002, 0.0561], ["Ga", 1.0, 0.8327, 0.0562], ["Ga", 0.9996, 0.3339, 0.0564], ["N", 0.0, 0.5, 0.0702], ["N", 0.1667, 0.8333, 0.0702], ["N", 0.0, 0.0, 0.0702], ["N", 0.1667, 0.3333, 0.0702], ["N", 0.3333, 0.6667, 0.0702], ["N", 0.3333, 0.1667, 0.0702], ["N", 0.5, 0.5, 0.0702], ["N", 0.6667, 0.8333, 0.0702], ["N", 0.5, 0.0, 0.0702], ["N", 0.6667, 0.3333, 0.0702], ["N", 0.8333, 0.6667, 0.0702], ["N", 0.8333, 0.1667, 0.0702], ["Ga", 0.0, 0.5, 0.1127], ["Ga", 0.1667, 0.8333, 0.1127], ["Ga", 0.0, 0.0, 0.1127], ["Ga", 0.1667, 0.3333, 0.1127], ["Ga", 0.3333, 0.6667, 0.1127], ["Ga", 0.3333, 0.1667, 0.1127], ["Ga", 0.5, 0.5, 0.1127], ["Ga", 0.6667, 0.8333, 0.1127], ["Ga", 0.5, 0.0, 0.1127], ["Ga", 0.6667, 0.3333, 0.1127], ["Ga", 0.8333, 0.6667, 0.1127], ["Ga", 0.8333, 0.1667, 0.1127], ["N", 0.1667, 0.6667, 0.1266], ["N", 0.3333, 1.0, 0.1266], ["N", 0.1667, 0.1667, 0.1266], ["N", 0.3333, 0.5, 0.1266], ["N", 0.5, 0.8333, 0.1266], ["N", 0.5, 0.3333, 0.1266], ["N", 0.6667, 0.6667, 0.1266], ["N", 0.8333, 1.0, 0.1266], ["N", 0.6667, 0.1667, 0.1266], ["N", 0.8333, 0.5, 0.1266], ["N", 0.0, 0.8333, 0.1266], ["N", 1.0, 0.3333, 0.1266], ["Ga", 0.1667, 0.6667, 0.169], ["Ga", 0.3333, 1.0, 0.169], ["Ga", 0.1667, 0.1667, 0.169], ["Ga", 0.3333, 0.5, 0.169], ["Ga", 0.5, 0.8333, 0.169], ["Ga", 0.5, 0.3333, 0.169], ["Ga", 0.6667, 0.6667, 0.169], ["Ga", 0.8333, 1.0, 0.169], ["Ga", 0.6667, 0.1667, 0.169], ["Ga", 0.8333, 0.5, 0.169], ["Ga", 0.0, 0.8333, 0.169], ["Ga", 1.0, 0.3333, 0.169], ["N", 0.0, 0.5, 0.1829], ["N", 0.1667, 0.8333, 0.1829], ["N", 0.0, 0.0, 0.1829], ["N", 0.1667, 0.3333, 0.1829], ["N", 0.3333, 0.6667, 0.1829], ["N", 0.3333, 0.1667, 0.1829], ["N", 0.5, 0.5, 0.1829], ["N", 0.6667, 0.8333, 0.1829], ["N", 0.5, 0.0, 0.1829], ["N", 0.6667, 0.3333, 0.1829], ["N", 0.8333, 0.6667, 0.1829], ["N", 0.8333, 0.1667, 0.1829], ["Ga", 0.0, 0.5, 0.2254], ["Ga", 0.1667, 0.8333, 0.2254], ["Ga", 0.0, 0.0, 0.2254], ["Ga", 0.1667, 0.3333, 0.2254], ["Ga", 0.3333, 0.6667, 0.2254], ["Ga", 0.3333, 0.1667, 0.2254], ["Ga", 0.5, 0.5, 0.2254], ["Ga", 0.6667, 0.8333, 0.2254], ["Ga", 0.5, 0.0, 0.2254], ["Ga", 0.6667, 0.3333, 0.2254], ["Ga", 0.8333, 0.6667, 0.2254], ["Ga", 0.8333, 0.1667, 0.2254], ["N", 0.1667, 0.6667, 0.2393], ["N", 0.3333, 1.0, 0.2393], ["N", 0.1667, 0.1667, 0.2393], ["N", 0.3333, 0.5, 0.2393], ["N", 0.5, 0.8333, 0.2393], ["N", 0.5, 0.3333, 0.2393], ["N", 0.6667, 0.6667, 0.2393], ["N", 0.8333, 1.0, 0.2393], ["N", 0.6667, 0.1667, 0.2393], ["N", 0.8333, 0.5, 0.2393], ["N", 0.0, 0.8333, 0.2393], ["N", 1.0, 0.3333, 0.2393], ["H", 0.3333, 1.0, 0.2614], ["H", 0.1667, 0.1667, 0.2614], ["H", 0.3333, 0.5, 0.2614], ["H", 0.5, 0.8333, 0.2614], ["H", 0.6667, 0.6667, 0.2614], ["H", 0.6667, 0.1667, 0.2614], ["H", 0.8333, 0.5, 0.2614], ["H", 0.0, 0.8333, 0.2614], ["H", 1.0, 0.3333, 0.2614], ["N", 0.5777, 0.1639, 0.8594], ["Ta", 0.9929, 0.1425, 0.6715], ["N", 0.3383, 0.8595, 0.7593], ["Ta", 0.3031, 0.005, 0.9355], ["O", 0.6782, 0.1928, 0.6952], ["N", 0.7791, 0.879, 0.7438], ["O", 0.3262, 0.4084, 0.7076], ["Ta", 0.7512, 0.8201, 0.706], ["N", 0.4281, 0.2363, 0.7019], ["O", 0.6554, 0.8396, 0.9584], ["N", 0.975, 0.5112, 0.6514], ["O", 0.2719, 0.57, 0.7352], ["N", 0.6331, 0.5801, 0.7133], ["O", 0.6543, 0.8361, 0.6483], ["Ta", 0.3273, 0.2874, 0.6704], ["N", 0.8676, 0.9088, 0.9037], ["O", 0.7692, 0.2791, 0.9108], ["O", 0.7422, 0.094, 0.7655], ["Ta", 0.0348, 0.048, 0.8896], ["O", 0.1499, 0.1578, 0.6935], ["O", 0.1537, 0.533, 0.9037], ["O", 0.5519, 0.4512, 0.8111], ["N", 0.5218, 0.7611, 0.705], ["Ta", 0.1777, 0.0524, 0.8272], ["O", 0.1549, 0.447, 0.8495], ["O", 0.9087, 0.7191, 0.7594], ["Ta", 0.8278, 0.4891, 0.9406], ["O", 0.6514, 0.9866, 0.9175], ["O", 0.1333, 0.7056, 0.7042], ["Zr", 0.3065, 0.6257, 0.8697], ["O", 0.1008, 0.8929, 0.7964], ["N", 0.3438, 0.0321, 0.8162], ["O", 0.4285, 0.6089, 0.8374], ["O", 0.3606, 0.8692, 0.9171], ["N", 0.8917, 0.7618, 0.6985], ["O", 0.3638, 0.6927, 0.9616], ["O", 0.4204, 0.9434, 0.6931], ["Zr", 0.9517, 0.9179, 0.7731], ["Ta", 0.4611, 0.5657, 0.7335], ["O", 0.5235, 0.4005, 0.8901], ["O", 0.6833, 0.3275, 0.9611], ["O", 0.1825, 0.0341, 0.9115], ["O", 0.4994, 0.1591, 0.9172], ["Ta", 0.5031, 0.1415, 0.678], ["O", 0.3672, 0.8238, 0.8563], ["O", 0.3541, 0.7027, 0.6488], ["O", 0.9899, 0.1703, 0.9176], ["N", 0.8384, 0.4948, 0.6995], ["Ta", 0.0974, 0.2854, 0.8281], ["Ta", 0.5624, 0.3353, 0.781], ["N", 0.1318, 0.2481, 0.7476], ["Ta", 0.5074, 0.8417, 0.6674], ["Ta", 0.475, 0.8037, 0.9318], ["O", 0.1143, 0.812, 0.6481], ["Ta", 0.4359, 0.5298, 0.8022], ["N", 0.2697, 0.3639, 0.9094], ["O", 0.3393, 0.1484, 0.9615], ["N", 0.495, 0.467, 0.6528], ["O", 0.6495, 0.2431, 0.8011], ["Ta", 0.8472, 0.3523, 0.6751], ["O", 0.934, 0.2782, 0.8083], ["O", 0.9857, 0.4895, 0.9567], ["Ta", 0.4573, 0.487, 0.9161], ["O", 0.4956, 0.4913, 0.9559], ["O", 0.1629, 0.0186, 0.7458], ["O", 0.9662, 0.3887, 0.7532], ["O", 0.8011, 0.6342, 0.6468], ["N", 0.727, 0.4134, 0.7575], ["N", 0.813, 0.1466, 0.9612], ["O", 0.0644, 0.0996, 0.8024], ["O", 0.5723, 0.948, 0.8096], ["O", 0.4956, 0.0082, 0.9621], ["Ta", 0.6595, 0.884, 0.7793], ["N", 0.4086, 0.1716, 0.7629], ["O", 0.9872, 0.0177, 0.6447], ["O", 0.1759, 0.3021, 0.6483], ["O", 0.2442, 0.4085, 0.7992], ["N", 0.6672, 0.3335, 0.6532], ["Ta", 0.476, 0.9962, 0.8361], ["N", 0.3646, 0.162, 0.6487], ["Ta", 0.2777, 0.9775, 0.7733], ["Zr", 0.3238, 0.7745, 0.7222], ["O", 0.8244, 0.632, 0.9603], ["O", 0.9542, 0.9767, 0.9631], ["O", 0.7811, 0.4997, 0.9027], ["O", 0.8724, 0.2051, 0.6487], ["O", 0.5331, 0.0139, 0.6462], ["Ta", 0.0008, 0.687, 0.6766], ["N", 0.7901, 0.8749, 0.8007], ["N", 0.4383, 0.4132, 0.7583], ["O", 0.1613, 0.3811, 0.9631], ["O", 0.0062, 0.157, 0.8596], ["N", 0.5104, 0.6784, 0.7719], ["Ta", 0.293, 0.2267, 0.7363], ["O", 0.8351, 0.0087, 0.6915], ["N", 0.4608, 0.6626, 0.9043], ["O", 0.0768, 0.9504, 0.8589], ["Ta", 0.1175, 0.372, 0.9245], ["Ta", 0.666, 0.141, 0.9401], ["Ta", 0.8315, 0.9868, 0.9375], ["O", 0.1839, 0.862, 0.9603], ["Ta", 0.7969, 0.5811, 0.7333], ["O", 0.9988, 0.315, 0.6956], ["Ta", 0.618, 0.2914, 0.8893], ["Ta", 0.8104, 0.2692, 0.7793], ["O", 0.2542, 0.2377, 0.8392], ["Ta", 0.6648, 0.5031, 0.6713], ["Ta", 0.1067, 0.3837, 0.7314]]}, "definitions": "The barrier for holes is the channel's valence edge less the insulator's, and that for electrons is the insulator's conduction edge less the channel's. By our own rule, the glass's valence edge passes over one filled level for every 20 anions, which in oxides usually puts it 0.2 to 0.7 eV under the highest, and with nitrogen can put it further. Its conduction edge passes over up to as many empty levels that are spread over fewer than ten atoms.", "run_times": ["r²SCAN and HSE06 on the channel's crystal (4 atoms): 11 s on 16 vCPUs (Intel Xeon).", "melt, quench and vibrations of the glass with PET-MAD, 6 runs (97 atoms): 1,882 to 1,998 s each on 4 vCPUs (AMD EPYC).", "r²SCAN relaxation of the glass in the DFT code, 6 runs (97 atoms): 167 to 480 s each on 16 vCPUs (AMD EPYC).", "levels of the glass in the DFT code, once with HSE06 and twice with dielectric-dependent PBE0, 6 runs (97 atoms): 187 to 452 s each on 16 vCPUs (AMD EPYC, Intel Xeon).", "melt and quench of the insulator on the channel with PET-MAD, 10 runs (276 atoms): 668 to 2,057 s each on 16 vCPUs (AMD EPYC, Intel Xeon).", "r²SCAN relaxation of the stack in the DFT code, 10 runs (366 atoms): 450 to 1,135 s each on 16 vCPUs (AMD EPYC, Intel Xeon)."]}